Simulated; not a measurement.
{"formula": "Sr2Ti2Sb2OF2", "space_group": "I4/mmm", "property": "altermagnetism and spin splitting", "method": {"name": "r²SCAN", "program": "dft", "known_error": "Its classing of a given order agreed with a second analysis for all 137 antiferromagnets in our tests, so it is as sure as the calculated order and structure."}, "notes": ["These values belong to the calculated collinear order, which may well not be the real one, and another order would have others.", "In the calculated order, spins are opposed in half of the Ti–Ti pairs at 2.91 Å and in half at 4.12 Å. The real crystal's pattern can be another.", "The values leave out spin–orbit coupling.", "The remaining notes are on the crystal's structure and ground state.", "Without a U, r²SCAN can turn an insulating oxide or halide with moments into a metal.", "r²SCAN can give a metal moments that are too large, or that the real one lacks, and can choose the wrong order."], "caution": "The crystal's structure or ground state is in some doubt; see the notes after the results.", "values": {"is_altermagnet": false, "largest_spin_moment_within_a_sphere_μB": 0.54, "best_other_order_less_best_altermagnet_meV_per_magnetic_atom": -32}, "structure": {"cell": {"a": 4.118, "c": 20.982}, "sites": [["Sr", "4e", 0, 0, 0.1838], ["Ti", "4c", 0, 0.5, 0], ["Sb", "4e", 0, 0, 0.4042], ["O", "2a", 0, 0, 0], ["F", "4d", 0, 0.5, 0.25]], "relaxed_in": "r²SCAN", "starting_structure": "a calculated one from the Materials Project"}, "ground_state": {"method": "r²SCAN", "program": "dft", "energy_above_hull_meV_per_atom": 0, "magnetic_order": "antiferromagnetic"}, "notes_on_the_results": {"notes": ["It isn't an altermagnet, since a translation takes one spin's atoms to the other's, which makes the two spins' bands the same at every k-point. Of the orders that were searched, the best altermagnet lies 32 meV per Ti higher. That compares the best order of each sort on the structure and k-points of the search's rougher runs, and so leaves out what each gains by relaxing.", "The remaining notes are on the crystal's structure and ground state.", "In its magnetic order, a distortion strains the crystal by up to 0.6% and shifts atoms by up to 0.05 Å, which is averaged out in the structure that is given."]}}